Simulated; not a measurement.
{"formula": "BaCoTeO6", "space_group": "C2", "property": "piezoelectric response", "method": {"name": "r²SCAN+U (U = 2.3 eV on Co), from the Berry phases and stresses of strained cells, the Born charges and the vibrations at Γ, at 0 K, with those charges from Berry phases, and with the electronic permittivity in HSE06, in its magnetic order", "program": "dft", "known_error": "In our tests of r²SCAN on three crystals like wurtzite, d₃₃ was 2 to 20% from the measured one, and a soft crystal's coefficients, or those whose electrons' and atoms' parts largely cancel, can be much further off; none of those tests was on a magnet."}, "notes": ["Perturbation theory here doesn't take r²SCAN with spin, so the electronic permittivity, on which k² and g rest in part, is HSE06's. In our tests HSE06's electronic permittivity was 5% below the measured one in MnO, and 7 to 25% below PBEsol+U's in four oxides.", "The coefficients are the independent ones of one domain, in Voigt's notation, with x along a and y in the plane of a and b. e is for a held strain, and d for a free crystal. Both change sign in the inverted crystal.", "The values leave out spin–orbit coupling.", "The remaining notes are on the crystal's structure and ground state.", "The crystal's structure is within 0.1 Å of space group P312.", "In our tests on oxides, the gap in r²SCAN with a U missed measured ones by 0.5 eV on average, and was about as often too wide as too narrow.", "r²SCAN+U can choose the wrong magnetic order, or give one to a crystal that really has none.", "With a U, an order of the d orbitals can distort a crystal far more than it really does."], "caution": "The crystal's structure or ground state is in some doubt; see the notes after the results.", "values": {"largest_longitudinal_e_C_per_m2": 0.31, "largest_longitudinal_d_pC_per_N": 3.4, "largest_shear_d_pC_per_N": 7.2, "size_of_hydrostatic_d_pC_per_N": 0.4, "largest_longitudinal_g_mV_m_per_N": 31.6, "largest_thickness_coupling_k2_percent": 0.4, "largest_shear_thickness_coupling_k2_percent": 1.6, "largest_clamped_film_e31f_C_per_m2": 0.47, "largest_harvesting_figure_GPa": 2.1, "e_C_per_m2": {"e14": 0.05, "e16": -0.21, "e21": -0.29, "e22": 0.31, "e23": 0.04, "e25": 0.11, "e34": 0.02, "e36": 0.02}, "d_pC_per_N": {"d14": -0.6, "d16": -3.8, "d21": -3.4, "d22": 3.4, "d23": 0.3, "d25": 6.2, "d34": 0.8, "d36": 0.7}, "elastic_constants_GPa": {"C11": 217, "C12": 92.3, "C13": 57.6, "C22": 211, "C23": 56.4, "C33": 133, "C44": 36.2, "C55": 37.9, "C66": 58.6, "C15": 17.3, "C25": -18.3, "C35": 0.3, "C46": -18.2}}, "structure": {"cell": {"a": 5.086, "b": 8.734, "c": 5.837, "beta": 90.56}, "sites": [["Ba", "2a", 0, 0, 0], ["Co", "2b", 0, 0.6698, 0.5], ["Te", "2b", 0, 0.3325, 0.5], ["O", "4c", 0.1124, 0.5029, 0.6855], ["O", "4c", 0.1875, 0.8032, 0.685], ["O", "4c", 0.1967, 0.1903, 0.6862]], "relaxed_in": "r²SCAN+U (U = 2.3 eV on Co)", "starting_structure": "a calculated one from the Alexandria database"}, "ground_state": {"method": "r²SCAN+U", "program": "dft", "energy_above_hull_meV_per_atom": 3, "magnetic_order": "antiferromagnetic"}, "notes_on_the_results": {"notes": ["The longitudinal e is largest in size along b, at +0.31 C/m². Of that, −0.16 comes from the electrons with the atoms held, and +0.47 from the atoms' shifts, to which the vibration at 434 cm⁻¹ (88% O, by kinetic energy) gives +0.40.", "A plate's most nearly longitudinal thickness vibration has a coupling k² of up to 0.4%, with the plate's normal along b. Along it, the static permittivity with the cell held is 11.8, and the stiffness against stretching is 211 GPa. A shear thickness vibration's k² is up to 1.6%, with the normal along (x, y, z) = (−0.44, 0.80, 0.41). Its motion is along (x, y, z) = (0.83, 0.53, −0.16), with an e of 0.27 C/m² in size and a stiffness at zero field of 43.0 GPa. The static permittivity along that normal is 11.6.", "In a film that its substrate holds in the plane, the transverse coefficient e₃₁,f, which is the charge on its faces for a stretch in the plane, is up to 0.47 C/m² in size, with the film's normal along b. With that normal, e₃₁,f is −0.47 C/m² for a stretch along (x, y, z) = (0.95, 0.00, −0.31), against 0.00 for one across that. Of the −0.47, +0.30 comes from the electrons with the atoms held, and −0.77 from the atoms' shifts, to which the vibration at 434 cm⁻¹ (88% O, by kinetic energy) gives −0.87. The harvesting figure e₃₁,f²/ε is up to 2.1 GPa, with the normal along b, where the film's relative permittivity is 11.9.", "In size, the largest longitudinal d is 3.4 pC/N, along b. The largest voltage coefficient g of a plate with electrodes on its faces, which is d over the free crystal's permittivity, both along its normal, is 31.6 mV m/N, along b. The largest shear coefficient of any cut is 7.2 pC/N in size, with the field along (x, y, z) = (−0.45, 0.83, 0.32), and the shear in a plane that contains the field. The hydrostatic coefficient, which is the polarisation that an equal pressure on all sides gives, is 0.4 pC/N in size. For a field along the polar axis, in whichever sense gives the larger result, the least of the three principal strain coefficients is −3.4 pC/N.", "For comparison, the crystal was relaxed again and calculated wholly in PBEsol, with a U of 3.32 eV on Co. Its volume there is 1.0% smaller. Its gap on the k-mesh is then 1.28 eV. That gives a largest longitudinal e of 0.30 C/m² and d of 4.0 pC/N. That relaxation, and any run in PBEsol with phonons or Berry phases, count in this record's times, but not in its values.", "The remaining notes are on the crystal's structure and ground state.", "The crystal's relaxation began in space group P312 with 9 atoms in the primitive cell, and didn't keep that symmetry."]}, "run_times": {"this_property": ["r²SCAN+U finite-difference Γ-point phonons with their ground state (18 atoms, 72 k-points, spin-polarised): 26 min on 16 vCPUs (Intel Xeon).", "r²SCAN+U single point with Berry-phase polarisation, 37 runs (18 atoms, spin-polarised): from 20 s (96 k-points) to 91 s (175 k-points) on 16 vCPUs, summing to 27 min.", "HSE06 single point (18 atoms, 24 k-points, spin-polarised): 5.2 min on 16 vCPUs (Intel Xeon).", "HSE06 DFPT permittivity and Born charges with their ground state (18 atoms, 24 k-points, further k-points of its own for the field's response, spin-polarised): 6.0 min on 32 vCPUs (Intel Xeon).", "PBEsol+U single point, 4 runs (18 atoms, spin-polarised): from 16 s (24 k-points, light settings) to 19 s (36 k-points) on 4 vCPUs (AMD EPYC), summing to 68 s.", "PBEsol+U single point (18 atoms, 144 k-points, spin-polarised): 16 s on 16 vCPUs (AMD EPYC).", "PBEsol+U search for the lowest filling of the orbitals, 2 runs (18 atoms, 12 k-points, spin-polarised, light settings): 11 to 53 s each on 4 vCPUs (AMD EPYC).", "PBEsol+U relaxation (18 atoms, 36 k-points, spin-polarised, 9 steps): 25 s on 16 vCPUs (Intel Xeon).", "PBEsol+U single point with band energies, 2 runs (18 atoms, 144 k-points, spin-polarised): 16 s (bands at 5 k-points) and 31 s (bands at 86 k-points) on 16 vCPUs (AMD EPYC).", "PBEsol+U DFPT Γ-point phonons, permittivity and Born charges with their ground state (18 atoms, 96 k-points, further k-points of its own for the field's response, spin-polarised): 3.2 min on 16 vCPUs (Intel Xeon).", "PBEsol+U single point with Berry-phase polarisation, 9 runs (18 atoms, 175 k-points, spin-polarised): 12 to 65 s each on 16 vCPUs, summing to 4.3 min.", "Together these used 21 vCPU-hours."]}}